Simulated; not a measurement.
{"formula": "FeGeSbO6", "space_group": "P4_2nm", "property": "infrared spectrum", "method": {"name": "r²SCAN+U (U = 2.5 eV on Fe), from the harmonic vibrations at Γ and the Born charges, with those charges from Berry phases, and with the electronic permittivity in HSE06", "program": "dft", "known_error": "In our tests of r²SCAN on 200 measured infrared and Raman lines of 41 crystals, half of the frequencies were within 1.6% and nine in ten within 7%, soft ones worst, but no intensity was compared with a measurement; none of those tests was on a magnet."}, "notes": ["In our tests HSE06's electronic permittivity was 5% below the measured one in MnO, and 7 to 25% below PBEsol+U's in four oxides.", "By symmetry, the optical modes are 3B1 + 9B2, seen in Raman spectra alone; 8A1 + 14E, seen in both Raman and infrared spectra; and 3A2, seen in neither.", "Only a few kinds of bond are examined in naming a mode's motion, so it may also stretch others.", "The magnetic order has less symmetry than the atoms, and the modes are averaged over its domains, so any splitting that it causes is left out.", "The lines are at their harmonic, transverse frequencies. Stability away from Γ wasn't calculated. Intensities are areas, averaged over directions and for a mole of the formula as it's written. A relative one has the largest as 100, and is null where symmetry forbids the line. Brackets give the direction of the field that is absorbed. Only the main shares of the kinetic energy are given.", "The values leave out spin–orbit coupling.", "The remaining notes are on the crystal's structure and ground state.", "In our tests on oxides, the gap in r²SCAN with a U missed measured ones by 0.5 eV on average, and was about as often too wide as too narrow.", "r²SCAN+U can choose the wrong magnetic order, or give one to a crystal that really has none."], "structure": {"cell": {"a": 4.569, "c": 9.025}, "sites": [["Fe", "2a", 0, 0, 0], ["Ge", "2a", 0, 0, 0.3323], ["Sb", "2a", 0, 0, 0.6668], ["O", "4c", 0.1918, 0.1918, 0.1741], ["O", "4c", 0.1893, 0.1893, 0.4936], ["O", "4c", 0.2037, 0.2037, 0.8306]], "relaxed_in": "r²SCAN+U (U = 2.5 eV on Fe)", "starting_structure": "a guess, made by putting other elements into another crystal's structure, and relaxing or resizing it with learned potentials"}, "values": {"infrared_active_lines": 22, "strongest_line_cm-1": 451, "its_intensity_km_per_mol": 2722, "total_intensity_km_per_mol": 8135, "highest_polar_longitudinal_frequency_cm-1": 784, "lines": [{"frequency_cm-1": 126, "symmetry": "E (⊥ c)", "relative_intensity": 0, "raman_active": true, "kinetic_energy": "Sb 66%, Fe 17%"}, {"frequency_cm-1": 139, "symmetry": "B1", "relative_intensity": null, "raman_active": true, "kinetic_energy": "O 100%"}, {"frequency_cm-1": 149, "symmetry": "E (⊥ c)", "relative_intensity": 0, "raman_active": true, "kinetic_energy": "Ge 46%, Fe 45%"}, {"frequency_cm-1": 180, "symmetry": "B2", "relative_intensity": null, "raman_active": true, "kinetic_energy": "Sb 47%, Ge 23%, Fe 22%"}, {"frequency_cm-1": 219, "symmetry": "A2", "relative_intensity": null, "raman_active": false, "kinetic_energy": "O 100%"}, {"frequency_cm-1": 245, "symmetry": "E (⊥ c)", "relative_intensity": 8, "raman_active": true, "kinetic_energy": "Fe 68%, Sb 17%"}, {"frequency_cm-1": 258, "symmetry": "E (⊥ c)", "relative_intensity": 5, "raman_active": true, "kinetic_energy": "Ge 38%, Sb 31%, O 27%"}, {"frequency_cm-1": 265, "symmetry": "A2", "relative_intensity": null, "raman_active": false, "kinetic_energy": "O 100%"}, {"frequency_cm-1": 278, "symmetry": "B2", "relative_intensity": null, "raman_active": true, "kinetic_energy": "Sb 38%, Ge 30%, O 20%"}, {"frequency_cm-1": 282, "symmetry": "E (⊥ c)", "relative_intensity": 61, "raman_active": true, "kinetic_energy": "O 62%, Ge 38%"}, {"frequency_cm-1": 298, "symmetry": "E (⊥ c)", "relative_intensity": 0, "raman_active": true, "kinetic_energy": "O 68%, Fe 20%"}, {"frequency_cm-1": 301, "symmetry": "E (⊥ c)", "relative_intensity": 12, "raman_active": true, "kinetic_energy": "O 86%"}, {"frequency_cm-1": 314, "symmetry": "B2", "relative_intensity": null, "raman_active": true, "kinetic_energy": "Fe 50%, Ge 30%, O 19%"}, {"frequency_cm-1": 326, "symmetry": "A1 (∥ c)", "relative_intensity": 4, "raman_active": true, "kinetic_energy": "Fe 62%, Sb 34%"}, {"frequency_cm-1": 339, "symmetry": "E (⊥ c)", "relative_intensity": 7, "raman_active": true, "kinetic_energy": "Ge 32%, Fe 23%, O 23%"}, {"frequency_cm-1": 343, "symmetry": "A1 (∥ c)", "relative_intensity": 0, "raman_active": true, "kinetic_energy": "Ge 65%, Fe 18%, Sb 15%"}, {"frequency_cm-1": 350, "symmetry": "B1", "relative_intensity": null, "raman_active": true, "kinetic_energy": "O 100%"}, {"frequency_cm-1": 402, "symmetry": "B1", "relative_intensity": null, "raman_active": true, "kinetic_energy": "O 100%"}, {"frequency_cm-1": 427, "symmetry": "A2", "relative_intensity": null, "raman_active": false, "kinetic_energy": "O 100%"}, {"frequency_cm-1": 451, "symmetry": "A1 (∥ c)", "relative_intensity": 100, "raman_active": true, "kinetic_energy": "O 73%"}, {"frequency_cm-1": 466, "symmetry": "E (⊥ c)", "relative_intensity": 0, "raman_active": true, "kinetic_energy": "O 99%"}, {"frequency_cm-1": 508, "symmetry": "E (⊥ c)", "relative_intensity": 0, "raman_active": true, "kinetic_energy": "O 95%"}, {"frequency_cm-1": 535, "symmetry": "E (⊥ c)", "relative_intensity": 17, "raman_active": true, "kinetic_energy": "O 96%", "motion": "stretches Ge–O"}, {"frequency_cm-1": 560, "symmetry": "B2", "relative_intensity": null, "raman_active": true, "kinetic_energy": "O 94%"}, {"frequency_cm-1": 584, "symmetry": "A1 (∥ c)", "relative_intensity": 0, "raman_active": true, "kinetic_energy": "O 100%"}, {"frequency_cm-1": 591, "symmetry": "E (⊥ c)", "relative_intensity": 7, "raman_active": true, "kinetic_energy": "O 98%", "motion": "stretches Sb–O"}, {"frequency_cm-1": 597, "symmetry": "A1 (∥ c)", "relative_intensity": 1, "raman_active": true, "kinetic_energy": "O 98%", "motion": "stretches Ge–O"}, {"frequency_cm-1": 606, "symmetry": "E (⊥ c)", "relative_intensity": 16, "raman_active": true, "kinetic_energy": "O 94%", "motion": "stretches Sb–O and Ge–O"}, {"frequency_cm-1": 608, "symmetry": "B2", "relative_intensity": null, "raman_active": true, "kinetic_energy": "O 93%", "motion": "stretches Ge–O"}, {"frequency_cm-1": 624, "symmetry": "E (⊥ c)", "relative_intensity": 58, "raman_active": true, "kinetic_energy": "O 93%", "motion": "stretches Sb–O"}, {"frequency_cm-1": 653, "symmetry": "A1 (∥ c)", "relative_intensity": 0, "raman_active": true, "kinetic_energy": "O 100%", "motion": "stretches Sb–O"}, {"frequency_cm-1": 665, "symmetry": "B2", "relative_intensity": null, "raman_active": true, "kinetic_energy": "O 86%", "motion": "stretches Sb–O"}, {"frequency_cm-1": 688, "symmetry": "B2", "relative_intensity": null, "raman_active": true, "kinetic_energy": "O 89%", "motion": "stretches Ge–O and Sb–O"}, {"frequency_cm-1": 736, "symmetry": "B2", "relative_intensity": null, "raman_active": true, "kinetic_energy": "O 91%", "motion": "stretches Sb–O"}, {"frequency_cm-1": 757, "symmetry": "A1 (∥ c)", "relative_intensity": 0, "raman_active": true, "kinetic_energy": "O 99%"}, {"frequency_cm-1": 767, "symmetry": "A1 (∥ c)", "relative_intensity": 0, "raman_active": true, "kinetic_energy": "O 100%", "motion": "stretches Sb–O"}, {"frequency_cm-1": 797, "symmetry": "B2", "relative_intensity": null, "raman_active": true, "kinetic_energy": "O 100%", "motion": "stretches Sb–O and Ge–O"}]}, "ground_state": {"method": "r²SCAN+U", "program": "dft", "energy_above_hull_meV_per_atom": 8, "magnetic_order": "antiferromagnetic"}, "notes_on_the_results": {"notes": ["The Born charges, as means over directions and each element's atoms, are 3.89 for Fe, 4.42 for Ge, 5.02 for Sb and −2.22 for O. A line's dipole needn't follow from the mean Born charges, since their principal values run from −3.05 to −1.31 for O."]}, "run_times": {"this_property": ["r²SCAN+U finite-difference Γ-point phonons with their ground state (36 atoms, 54 k-points, spin-polarised): 27 min on 16 vCPUs (AMD EPYC).", "r²SCAN+U single point with Berry-phase polarisation, 55 runs (36 atoms, 112 k-points, spin-polarised): 44 s to 1.9 min each on 16 vCPUs (AMD EPYC), summing to 82 min.", "HSE06 single point (36 atoms, 12 k-points, spin-polarised): 81 s on 16 vCPUs (AMD EPYC).", "HSE06 DFPT permittivity and Born charges with their ground state (36 atoms, 12 k-points, further k-points of its own for the field's response, spin-polarised): 8.0 min on 32 vCPUs (AMD EPYC).", "Together these used 34 vCPU-hours."]}}